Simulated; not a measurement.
{"formula": "ZnWO4", "space_group": "P2/c", "property": "relaxed structure and ground state", "method": {"name": "PBEsol", "program": "VASP 6.6.1", "in_general": "The crystal is relaxed with density functional theory in VASP, a plane-wave PAW code, using PBEsol, a GGA functional, with spin. DFT starts from a learned potential's guess (PET-MAD or PET-OMat) where that lies near the starting structure, and from the starting structure too where the guess goes far. A few collinear magnetic orders are tried wherever a moment survives, and the relaxation keeps the starting symmetry unless such an order lowers it. All this is at 0 K, for perfectly ordered crystals, without zero-point energy, spin–orbit coupling, a Hubbard U or long-range dispersion forces. VASP gives the energies, forces and stresses, and our own optimiser moves the atoms and the cell, with the stress corrected for the finite cutoff."}, "values": {"volume_Å3_per_atom": 10.92, "density_g_per_cm3": 7.94, "formation_energy_eV_per_atom": -1.99, "band_gap_eV": 2.83, "least_direct_gap_eV": 2.88, "magnetic_order": "none"}, "structure": {"cell": {"a": 4.667, "b": 5.716, "c": 4.911, "beta": 90.6}, "sites": [["Zn", "2e", 0, 0.1775, 0.25], ["W", "2f", 0.5, 0.681, 0.25], ["O", "4g", 0.2422, 0.1239, 0.5971], ["O", "4g", 0.2831, 0.3942, 0.0654]], "relaxed_in": "PBEsol", "starting_structure": "a measured one from the Crystallography Open Database", "before_relaxation": {"space_group": "P2/c", "cell": {"a": 4.699, "b": 5.729, "c": 4.937, "beta": 90.61}, "sites": [["Zn", "2e", 0, 0.184, 0.25], ["W", "2f", 0.5, 0.6826, 0.25], ["O", "4g", 0.2435, 0.1223, 0.6004], ["O", "4g", 0.2831, 0.3949, 0.0637]]}}, "measured": ["Measured at 293 K: a = 4.699 Å, b = 5.729 Å, c = 4.937 Å and β = 90.61° (Acta Chemica Scandinavica, 1999; COD 1520641). The relaxed volume is 1.4% smaller. In the measured cell, the relaxed fractional coordinates put every atom within 0.04 Å of its measured place."], "notes_on_the_results": {"notes": ["Relaxed ZnWO₄: space group P2/c, 12 atoms in the primitive cell, 10.92 Å³ per atom, 7.94 g/cm³", "Neighbours: Zn has 6 O (2 at 2.03, 2 at 2.06 and 2 at 2.20 Å) [ZnO₆ octahedron, angles 77 to 105°]. W has 6 O (2 at 1.80, 2 at 1.91 and 2 at 2.12 Å) [WO₆ octahedron, uneven bonds, angles 75 to 103°]. O1 has 1 W at 1.80 Å and 2 Zn at 2.06 and 2.20 Å. O2 has 2 W at 1.91 and 2.12 Å and 1 Zn at 2.03 Å. The shortest Zn–Zn distance is 3.19 Å, W–W 3.21 Å and Zn–W 3.47 Å.", "Formation energy: −1.990 eV per atom, from hcp Zn (space group P6_3/mmc), bcc W (space group Im-3m) and O₂ molecules.", "Magnetism: no moments survive from a start with parallel spins.", "Band gap (PBEsol): 2.83 eV, indirect, from a point near k = (0.24, 0.5, 0.39) to the zone-boundary point k = (0, 0.5, 0). The least direct gap is 2.88 eV, at the zone-boundary point k = (0, 0.5, 0). Here k is in the reciprocal axes of the conventional cell."]}, "run_times": {"this_calculation": ["VASP, PBEsol single point, 2 runs (12 atoms): 43 s (36 k-points, spin-polarised, light settings) and 50 s (144 k-points) on 16 vCPUs (AMD EPYC).", "The learned potential PET-OMat, finite-difference Hessian to precondition DFT's relaxation (12 atoms): 12 s on 4 vCPUs (AMD EPYC).", "VASP, PBEsol relaxation (12 atoms, 36 k-points, 4 steps): 92 s on 16 vCPUs (AMD EPYC).", "VASP, PBEsol single point with band energies (12 atoms, 72 k-points, bands at 189 k-points): 2.2 min on 16 vCPUs (AMD EPYC).", "Together these used 85 vCPU-minutes."]}}